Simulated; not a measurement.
{"formula": "Zn2MnTe3", "space_group": "P3m1", "property": "band gap", "method": {"name": "HSE06, without phonons or spin–orbit coupling, but for the values that name the coupling", "program": "dft", "known_error": "In our tests on eight chalcogenides of divalent manganese, HSE06 missed the measured gap by 0.3 eV on average, and was about 1 eV too narrow in the one oxide."}, "notes": ["Whether the gap is direct is judged in the zone of the magnetic cell, which is twice as large as the crystal's primitive cell and folds its bands.", "That is with the moments along c, and is only an estimate, since a magnet's band edges may be other states in the two methods.", "The remaining notes are on the crystal's structure and ground state.", "A non-collinear magnetic order, of which none was calculated, may be lower.", "r²SCAN+rVV10 can choose the wrong magnetic order, or give one to a crystal that really has none."], "caution": "The crystal's structure or ground state is in some doubt; see the notes after the results.", "structure": {"cell": {"a": 4.329, "c": 10.726}, "sites": [["Zn", "1a", 0, 0, 0], ["Zn", "1b", "1/3", "2/3", 0.3252], ["Mn", "1c", "2/3", "1/3", 0.6604], ["Te", "1a", 0, 0, 0.7537], ["Te", "1b", "1/3", "2/3", 0.0796], ["Te", "1c", "2/3", "1/3", 0.407]], "relaxed_in": "r²SCAN+rVV10", "starting_structure": "a guess, made by putting other elements into another crystal's structure, and relaxing or resizing it with learned potentials"}, "values": {"band_gap_eV": 2.34, "gap_type": "direct", "least_direct_gap_eV": 2.34, "band_gap_with_spin_orbit_eV": 2.21}, "ground_state": {"method": "r²SCAN+rVV10", "program": "dft", "energy_above_hull_meV_per_atom": 18, "band_gap_eV": 1.76, "band_gap_with_spin_orbit_eV": 1.63, "magnetic_order": "antiferromagnetic"}, "notes_on_the_results": {"notes": ["The gap with spin–orbit coupling is HSE06's, less the 0.13 eV that the coupling takes from the gap in r²SCAN+rVV10 on this structure.", "The remaining notes are on the crystal's structure and ground state.", "In its magnetic order, a distortion strains the crystal by up to 0.3%, which is averaged out in the structure that is given."]}, "run_times": {"this_property": ["HSE06 single point with band energies (12 atoms, 30 k-points, bands at 7 k-points, spin-polarised): 1.7 min on 16 vCPUs (AMD EPYC)."]}}